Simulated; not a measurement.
{"formula": "LaMg5Pt2", "space_group": "Immm", "property": "orbital make-up of the electronic states", "method": {"name": "r²SCAN, with Löwdin's projections of the states", "program": "our DFT code", "known_error": "In our tests on 61 crystals, our DFT code and VASP agreed within 0.05 eV on a centre and 1 point on a share nine times in ten, but another choice of orbitals often changes a share by 10 to 60% of itself, and typically moves a centre by 0.1 eV, or by 0.3 for an early metal's d and 0.7 for a metal's p."}, "notes": ["Our DFT code projects the states on free atoms' orbitals, made orthogonal by Löwdin's method, and our own script averages over energy, so counts and shares are approximate.", "A shell's centre is the mean energy of the middle 80% of its filled states, over all its element's atoms, and its marks are the means around their 10% and 90% points. Its count includes its share of the bonds, so a formally empty shell has one too.", "Energies are from the Fermi level, and states are counted down to −12 eV, or −17 for La 5d. A shell may have gaps between its marks, so its centre is a mean and needn't be a level. Weight in a distant band can pull a mark far out, and the centre too.", "Densities of states are of both spins, and are converged to about 5%, except beside narrow peaks and in dips. Those at the Fermi level are averaged over about 0.1 eV, so beside a steep edge they take in its tail.", "The d shell of La is wide enough to take in part of the neighbours' states, so its weight in the filled states and at the Fermi level can be too high.", "The f shell of La is empty in the free atom, so its count is mixed in from other states, and its weight in the filled states and at the Fermi level depends much on the projection.", "These states are calculated without spin–orbit coupling, which would split Pt 5d."], "caution": "Some of these results are doubtful; see the notes after them.", "structure": {"cell": {"a": 4.227, "b": 8.253, "c": 9.994}, "sites": [["La", "2a", 0, 0, 0], ["Mg", "2d", 0.5, 0, 0.5], ["Mg", "8l", 0, 0.1823, 0.3348], ["Pt", "4j", 0.5, 0, 0.2325]], "relaxed_in": "r²SCAN", "starting_structure": "a calculated one from the Alexandria database"}, "values": {"filled_shells": {"La 5d": {"electrons_per_atom": 2.4, "centre_eV": -2.17, "lower_mark_eV": -4.6, "upper_mark_eV": -0.2}, "La 4f": {"electrons_per_atom": 0.2, "centre_eV": -1.83, "lower_mark_eV": -3.7, "upper_mark_eV": -0.2}, "Pt 5d": {"electrons_per_atom": 9.4, "centre_eV": -3.48, "lower_mark_eV": -4.1, "upper_mark_eV": -2.6}}, "states_at_the_fermi_level_per_eV_per_atom": 0.51, "mean_states_per_eV_per_atom_in_ranges_from_the_fermi_level": {"−1.5 to 0 eV": 0.4, "−0.3 to 0 eV": 0.54, "0 to 0.3 eV": 0.5, "0 to 1.5 eV": 0.51}, "shares_at_the_fermi_level_percent": {"La 5d": 25, "Pt 5d": 8, "La 4f": 3, "the rest": 64}, "states_at_the_fermi_level_per_eV_per_atom_of_its_element": {"La 5d": 1.02, "La 4f": 0.11, "Pt 5d": 0.16}}, "ground_state": {"method": "r²SCAN", "program": "our DFT code", "energy_above_hull_meV_per_atom": 13, "magnetic_order": "none"}, "notes_on_the_results": {"notes": ["Within 1.5 eV of the Fermi level the density of states, per eV and atom and averaged over about 0.1 eV, is highest (0.59) at +0.60 eV. Within 1.5 eV of the Fermi level it is lowest (0.27) at the lower end of that range.", "The rest of the states lies in shells that aren't named, such as most elements' outer s, or in no orbital, as between the atoms. At the Fermi level it is so large that the named shells are a poor description. Most metals' empty p shells aren't projected on, so their neighbours' counts and shares take in part of that weight."]}, "run_times": {"this_property": ["Our DFT code, r²SCAN single point with density of states (8 atoms, 10×10×10 k-mesh, 18×18×18 k-mesh for the density of states): 57 s on 16 vCPUs (AMD EPYC)."]}}